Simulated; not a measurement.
{"step": "SiClF* → SiCl* + F*", "face": "NiSi₂(111)", "about": "Part of a network of reactions for the thermal atomic layer deposition of NiSi2 on itself. The slab was cut from the crystal at rev-vdW-DF2's lattice (a = 5.437 Å), and is 10.9 Å thick, with its lowest 50% of atoms held and Si outermost. In rev-vdW-DF2 it had the lowest surface energy of 18 endings of 9 low-index faces that aren't polar, each in its smallest cell, at chemical potentials midway between those of the film's equilibria with its two neighbouring solids. In rev-vdW-DF2's tests of this slab with Cl, CO and an adatom, a finer k-mesh than the energies' moved an energy of adsorption by up to 0.02 eV (2.5%), a wider cell (where the site was the same) by 0.009 eV (1.1%), and more held layers by 0.01 eV (1.2%), where the percentages are of those energies' mean size.", "method": "Plane-wave PAW DFT in our DFT code. rev-vdW-DF2 made the structures and vibrations, from starts that learned potentials proposed, and r²SCAN+rVV10, optB88-vdW and RPBE are single points on those structures. optB88-vdW is close kin to rev-vdW-DF2, so their agreement shows little, and RPBE has no dispersion, so it binds large fragments too weakly. A star marks what is adsorbed. Each fragment is alone in its cell on a clean face, where a film that grows is crowded and rough. Energies are electronic, with no zero-point energy unless they say so. The slab is Ni36Si72, with its lowest 54 atoms held, in a cell of 1.15 nm² by 27.5 Å, with a dipole correction. Its k-mesh is 2×2 shifted for structures and 3×3 shifted for energies, which are extrapolated from a Gaussian smearing of 0.2 eV. Each energy had a search for lower electronic states. rev-vdW-DF2's also tested for a magnet, and the other methods have spin only where it found one. Wavenumbers are with the slab held still, so by the reduced mass the stretch of a bond to one of its atoms is too low, by up to about half where that atom is much the lighter. Reactants and products are each at their lowest found, and apart, from runs that aren't among those timed here. Atoms count as bonded within 1.22 times the sum of their covalent radii plus 0.1 Å, and hollows of different stacking aren't told apart.", "search": "The learned potential PET-MAD began 18 scans and 40 guesses with the bonds half made, and refined the lowest, which it also tried at 24 other places. Another learned potential climbed from 32 copies of the lowest tops. DFT tried 1 of the lowest paths, and a lower one may exist. Moves between sites and conformers are taken to be faster than the step. One calculator jumped between all these structures, which is the likely cause of any warning on its trajectory's energy.", "known_errors": ["Against 15 barriers of small molecules on Ru, Rh, Ir and NiAl, derived from measurements (three are those of functionals that match molecular beams, one of them RPBE), the mean absolute error was 0.41 eV (46% of the mean size) in rev-vdW-DF2, 0.50 (55%) in r²SCAN+rVV10, 0.35 (39%) in optB88-vdW and 0.16 (18%) in RPBE. On average rev-vdW-DF2 put the 7 from the gas 0.56 eV (77%) too low, the 5 splittings on the surface 0.29 eV (31%) too low and the 3 recombinations 0.28 eV (22%) too high. In rev-vdW-DF2, 29 differences between them of over 0.2 eV (0.87 on average) were 58% off, and 86% had the right sign. So rev-vdW-DF2 missed our pass mark (0.2 eV and 25%, with differences under 50% off and 85% right in sign). RPBE met it. Trends between faces are barely tested. No measured case had a halogen, a precursor or a large ligand, or was on Mo or a silicide.", "A random 162 steps were searched again on PET-MAD alone, about three times as hard and from another seed. In rev-vdW-DF2 its top was over 0.1 eV lower (about 14% of a typical barrier) in 24, and that much higher in 11. Only 10 of the lower ones were converged saddles that lead to the products, and those were at most 0.5 eV lower.", "As a test of the program alone, VASP made r²SCAN+rVV10 single points on the same structures for 1099 steps of smaller fragments without spin. Its barriers differed from our DFT code's by a mean 0.004 eV (0.6% of their mean size), and by at most 0.03."], "outcome": "The top is a saddle that was converged on DFT's forces, with a negative curvature along its mode. DFT relaxations from its two sides gave the structures before and after it. Those could stop at 0.05 eV/Å, so either may be a shelf and no true minimum.", "top_above_the_reactants_eV": {"rev-vdW-DF2": 0.63, "r²SCAN+rVV10": 0.6, "optB88-vdW": 0.68, "RPBE": 0.68, "range": "0.08 eV, 12% of their mean size (0.08 eV without RPBE)"}, "reaction_energy_eV": {"rev-vdW-DF2": -0.16, "r²SCAN+rVV10": -0.21, "optB88-vdW": -0.14, "RPBE": -0.16, "range": "0.07 eV, 42% of their mean size (0.07 eV without RPBE)", "signs": "agree"}, "rates": {"about": "By transition-state theory, at kT/h over the highest in free energy of the top and the two sides, with no tunnelling, diffusion or count of equivalent paths. Where two fragments meet, a constant is per site, and is to be multiplied by both coverages. The adsorbate's atoms vibrate harmonically on a rigid slab, with imaginary modes and those under 50 cm⁻¹ raised to that, which understates the entropy of what is loosely bound.", "°C": [200, 300, 400], "forward": {"rev-vdW-DF2_zero_point_change_to_the_top_eV": -0.03, "rev-vdW-DF2_prefactor_over_the_top_at_300_°C_per_s": "2.8e+12", "log10_rate_constant_per_s": {"rev-vdW-DF2": [6.0, 7.2, 8.0], "r²SCAN+rVV10": [6.4, 7.4, 8.2], "optB88-vdW": [5.5, 6.8, 7.6], "RPBE": [5.5, 6.7, 7.6], "range": [0.9, 0.7, 0.6], "range_without_RPBE": [0.9, 0.6, 0.6]}}, "backward": {"rev-vdW-DF2_zero_point_change_to_the_top_eV": -0.01, "rev-vdW-DF2_prefactor_over_the_top_at_300_°C_per_s": "1.6e+12", "log10_rate_constant_per_s": {"rev-vdW-DF2": [3.9, 5.3, 6.4], "r²SCAN+rVV10": [3.7, 5.2, 6.3], "optB88-vdW": [3.6, 5.1, 6.2], "RPBE": [3.4, 4.9, 6.0], "range": [0.5, 0.4, 0.4], "range_without_RPBE": [0.3, 0.2, 0.2]}}}, "in_rev-vdW-DF2": {"apart": {"SiClF*": "Si to 2 Si", "F*": "F to 1 Si", "SiCl*": "Si to 1 Ni and 2 Si"}, "along_the_path": {"before": {"eV_against_the_top_on_the_structures_mesh": -0.6, "parting_F1–Si2_Å": 1.62, "bonded": "Si to 2 Si"}, "top": {"eV_against_the_top_on_the_structures_mesh": 0.0, "parting_F1–Si2_Å": 2.08, "bonded": "F to 1 Si; Si to 1 Ni and 2 Si"}, "after": {"eV_against_the_top_on_the_structures_mesh": -0.59, "parting_F1–Si2_Å": 3.62, "bonded": "F to 1 Si; Si to 1 Ni and 2 Si"}}, "at_the_top": {"bonds_to_the_slab_Å": {"F1–Si(s)": [1.78], "Si2–Si(s)": [2.38, 2.38], "Si2–Ni(s)": [2.46]}, "own_bonds_Å": {"F1–Si2": 2.08, "Si2–Cl3": 2.08}, "bader_charge_e": -0.61, "bader_charges_e": {"F1": -0.89, "Si2": 0.98, "Cl3": -0.7}, "work_function_eV": {"clean": 4.74, "with_it": 4.96}, "d_band_centre_of_the_bonded_atoms_when_clean_eV": -2.67, "largest_move_of_a_slab_atom_Å": 0.24, "wavenumbers_cm-1": "157i 59 93 120 129 199 301 426 524", "structure_Å": "F1 0.00 0.00 1.60; Si2 1.79 1.04 1.44; Cl3 1.86 1.08 3.51; Si(s) -0.55 -0.32 -0.06; Ni(s) 1.30 0.75 -0.95; Si(s) 1.38 2.96 0.10; Si(s) 3.25 -0.27 0.10"}}, "run_times": ["a search for a fragment's poses with the learned potential PET-MAD (111 atoms): 711 s on 16 vCPUs (Intel Xeon).", "a search for a step's saddles with the learned potential PET-MAD (111 atoms): 1,082 s on 16 vCPUs (AMD EPYC).", "rev-vdW-DF2 search for a saddle and its ends in our DFT code, with the learned potential PET-MAD choosing the steps (111 atoms): 951 s on 16 vCPUs (Intel Xeon).", "rev-vdW-DF2 relaxation of a slab in our DFT code (108 atoms): 33 s on 16 vCPUs (AMD EPYC).", "rev-vdW-DF2 single point on a slab in our DFT code, with a search for lower electronic states, 3 runs (108 to 111 atoms): 26 to 313 s each on 16 vCPUs (AMD EPYC).", "r²SCAN+rVV10 single point on a slab in our DFT code, with a search for lower electronic states, 2 runs (108 to 111 atoms): 128 to 478 s each on 16 vCPUs (AMD EPYC, Intel Xeon).", "optB88-vdW single point on a slab in our DFT code, with a search for lower electronic states, 2 runs (108 to 111 atoms): 47 to 80 s each on 16 vCPUs (AMD EPYC, Intel Xeon).", "RPBE single point on a slab in our DFT code, with a search for lower electronic states, 2 runs (108 to 111 atoms): 45 to 47 s each on 16 vCPUs (AMD EPYC).", "searches for saddles and their ends with a learned potential, and not DFT (111 atoms): 25 s on one shared H100.", "rev-vdW-DF2 force constants of an adsorbate by finite differences in our DFT code (111 atoms): 284 s on 16 vCPUs (AMD EPYC)."]}